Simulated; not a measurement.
{"reaction": "[B(C₆H₅O₂)(OH)₂] ⇌ [B(C₆H₄O₂)(OH)₂]⁻ + H⁺", "what": "Loss of a proton from B(III) with 1 × catecholate, at a net charge of 0", "ligand": {"name": "catecholate", "as_a_neutral_molecule": "C₆H₆O₂", "SMILES_without_its_movable_protons,_and_with_its_donors_numbered": "[O-:1]c1ccccc1[O-:2]"}, "about": "An equilibrium in water at 25 °C and infinite dilution, of the sort that decides what wet etches, cleans and polishes dissolve and keep in solution. A complex here has one central atom, and is given in its lowest form found, with whatever number of bound waters that has. Ions and ligands are crossed to fill series, so many of these species would really precipitate, polymerise or react further, or form too slowly to be seen, and none of that is considered.", "series": ["Loss of a proton from M(III) with 1 × catecholate, at a net charge of 0", "Loss of a proton from B(III) with 1 × L, at a net charge of 0", "Loss of a proton from B(III) with n × catecholate, at a net charge of 0", "Loss of a proton from B(III) with 1 × catecholate, at a net charge of q"], "method": {"solvent": "There are two models of the water, both inside a continuum. The fuller one gives each solute 12 explicit outer waters, beyond any that are bound to its centre. The other has no outer waters. The continuum has no hydrogen bonds, and hydrates small or highly charged ions too weakly, so without outer waters a reaction that neutralises charge is often too favourable by many powers of ten.", "structures": "The learned potential OrbMol-v2, with a cheap continuum and corrections from DFT, searched the number of bound waters, the donors, the protons' places, the shape and the conformation. The lowest forms were then relaxed in B3LYP-D4 by PySCF, in C-PCM water with SMD's radii, with def2-SVP on H to F, def2-TZVP on heavier atoms (less the main groups' f functions), and diffuse functions on N, chalcogens and halogens. They were ranked by their free energy in ωB97M-V, the main method, less 8 kJ/mol for each bound water, which is our estimate of its gain from outer waters. The lowest was given outer waters, as were any close second and any likely form with one or two more bound waters, which may last only among outer ones. The lowest of those was then taken, by that method and the potential's vibrations, or by DFT's own where those were in doubt. It's used in every method. The model with no outer waters uses the form from which that cluster was begun, which needn't be its own lowest. Except under its clusters, a species is described below as it is with no outer waters.", "outer_waters": "The learned potential searched about 250 arrangements of the outer waters on that form, and B3LYP-D4 relaxed the whole of the likeliest cluster in which the solute keeps its protons and ligands. Its vibrations are from one-sided differences of DFT's forces, less the potential's estimate of their anharmonic error. A solute X has the chemical potential of X(H₂O)₁₂, less that of (H₂O)₁₂ at a twelfth of the liquid's concentration. One minimum so stands for the liquid's many arrangements. Bound waters may come off as it relaxes, which leaves more than 12 outer ones, and those further ones are subtracted at water's own chemical potential. The solute's conformation isn't searched again among the waters, so it may keep an inner hydrogen bond that they would really open. A free ligand, or an ion with only water's ligands, usually has the mean of two or three independent searches. Any CCSD(T) value with outer waters is ωB97M-V's, plus what CCSD(T) changes in the reaction without them, in which each proton is for this counted as H₃O⁺ less H₂O. There is none if a species has another form among the waters.", "free_energies": "All methods share the terms for nuclear motion: a rigid rotor with B3LYP-D4's unscaled harmonic vibrations, from differences of its forces, with Grimme's free-rotor entropy for modes under about 100 cm⁻¹. Small imaginary wavenumbers, which waters' nearly free turns often give, count as real. The terms include the spin's multiplicity and the symmetry number, which for a complex and its clusters is that of its donors on the nearest ideal polyhedron, halved if it's chiral and its ligand isn't. A linear complex has the whole molecule's, if that is larger. Other forms, conformers and orbital degeneracy aren't counted. Solutes are at 1 mol/L, and water is the pure liquid.", "energies": "Final energies are single points by PySCF, in the def2-TZVPD basis with density fitting, in SMD's continuum of water at 25 °C, with SMD18's radii for Br and I and at least 2 Å for each metal. Elements past Kr have def2's scalar-relativistic core potentials, and there is no other relativity, no spin–orbit coupling and no counterpoise correction. The second continuum is C-PCM, with 1.2 times the van der Waals radii (1.32 Å for H, and at least 2.4 Å for metals) and no surface tensions. The values in a vacuum are on the same structures. There most ions with two or more negative charges don't bind their last electrons, which only the basis holds in. CCSD(T) is a composite estimate of its basis limit in a vacuum, with ωB97M-V's solvation energy added: Hartree–Fock in quadruple zeta, MP2's correlation extrapolated from triple and quadruple zeta (both by PySCF), and Psi4's DLPNO-CCSD(T) less its local MP2 in triple zeta, with its normal cut-offs, but for a tight one on pairs and looser ones on triples. The bases are jun-cc-pV(n+d)Z for H, B to F and Al to Cl, cc-pwCVnZ for the d block, and aug-cc-pwCVnZ less its highest diffuse shell for the heavier p block, with core potentials from Cu on. The d block's outer cores and the heavier p block's d shells are correlated, and other cores are frozen. On 14 small reactions of ours, the local approximation was 0.014 eV (0.6% of their mean size) from canonical CCSD(T) on average, and at most 0.04 eV (3%), and bound every complex a little too weakly.", "water": "With outer waters, a water molecule's chemical potential is the step from (H₂O)₁₂ to (H₂O)₁₃, by the means of about 16 searches of each. Without them, it's that of one molecule in the continuum, at 55.34 mol/L.", "protons": "With outer waters, the proton's chemical potential is calculated, as the step from (H₂O)₁₂ to H⁺(H₂O)₁₂. Without them it isn't calculated: its hydration free energy is −1112.5 kJ/mol, which Tissandier and colleagues derived from measurements (as given by Kelly, Cramer and Truhlar, J. Phys. Chem. B 111, 408).", "properties": "Charges, spins and Wiberg's bond orders are of ωB97M-V's orbitals in SMD, in intrinsic atomic orbitals that are built on the free atoms' Hartree–Fock orbitals. The frontier levels are that calculation's too, where the lowest empty one is often a diffuse state, and the dipole is about the centre of mass.", "tests": "Of 464 species that were searched again with twice the starts, 13 came out over 14 kJ/mol lower with outer waters, which is 2.5 powers of ten in a constant, and 13 as much higher. The largest fall was 25 kJ/mol. Of 925 searches of outer waters on ions that had several, 1 ended over 25 kJ/mol above their middle one, or the lower of two. Such a stray is left out, but wouldn't be noticed in a complex with a ligand, which nearly always has only one. In 189 reactions with no outer waters, ωB97M-V/def2-QZVPPD was 2.9 kJ/mol from the main method on average (4.2% of their free energies' mean size). In 189 reactions with no outer waters, ωB97M-V by Psi4 was 0.9 kJ/mol from the main method on average (1.3% of their free energies' mean size).", "runs": "The runs below include those on rival forms, whose warnings needn't apply to the forms that are used."}, "results": [{"model": "with 12 outer waters", "equation": "[B(C₆H₅O₂)(OH)₂] ⇌ [B(C₆H₄O₂)(OH)₂]⁻ + H⁺", "known_error": "Against 183 pKa values of complexes and oxoacids that were measured, or follow from measured constants, ωB97M-V's values with 12 outer waters were 1.6 powers of ten off on average (26% of their mean size), with a mean error of −0.3. The other methods' average misses were: PBE0-D3(BJ) 2.2, r²SCAN-D4 2.6, CCSD(T) 2.1 (on 81). Between like-charged cases that differ only in the ion or the ligand, the 1548 changes were off by 55% of their measured mean size, and 90% of the 1221 of a power of ten or more had the right sign. Within one oxidation state, the 563 changes were off by 80% of their measured mean size, and 85% of the 362 of a power of ten or more had the right sign. The check of ωB97M-V, whose marks were 2 powers of ten, 50% and 85%, was missed. For the 50 with this case's charges, the mean error was −1.0, with a standard deviation of 2.2. Too few have this ion or this ligand to give an error for those.", "scatter": "Independent searches of one solute's outer waters scatter by about 6 kJ/mol, which here is a standard deviation of about 1.4 in the value.", "pKa": {"ωB97M-V": 1.2, "PBE0-D3(BJ)": 0.0, "r²SCAN-D4": -0.9, "CCSD(T)": 1.5}, "agreement": "The 4 methods differ in sign, and span 2.4, or 200% of ωB97M-V's value. They share the structures and the model of the water, whose errors aren't in that spread."}, {"model": "with no outer waters", "equation": "[B(C₆H₅O₂)(OH)₂] ⇌ [B(C₆H₄O₂)(OH)₂]⁻ + H⁺", "known_error": "Against 184 pKa values of complexes and oxoacids that were measured, or follow from measured constants, ωB97M-V's values with no outer waters were 3.7 powers of ten off on average (61% of their mean size), with a mean error of −1.6. The other methods' average misses were: PBE0-D3(BJ) 3.7, r²SCAN-D4 3.6, LC-ωPBE-D3(BJ) 3.8, CCSD(T) 4.3 (on 98). Between like-charged cases that differ only in the ion or the ligand, the 1583 changes were off by 91% of their measured mean size, and 87% of the 1256 of a power of ten or more had the right sign. Within one oxidation state, the 564 changes were off by 118% of their measured mean size, and 85% of the 363 of a power of ten or more had the right sign. The check of ωB97M-V, whose marks were 2 powers of ten, 50% and 85%, was missed. For the 51 with this case's charges, the mean error was −1.4, with a standard deviation of 3.9. Too few have this ion or this ligand to give an error for those.", "pKa": {"ωB97M-V": 1.4, "PBE0-D3(BJ)": 3.3, "r²SCAN-D4": 2.4, "LC-ωPBE-D3(BJ)": 3.0, "CCSD(T)": 3.4}, "agreement": "The 5 methods agree in sign, and span 2.0, or 143% of ωB97M-V's value. They share the structures and the model of the water, whose errors aren't in that spread.", "in_another_continuum": {"ωB97M-V in C-PCM": 2.5}}], "free_energy's_parts_kJ_per_mol": {"ωB97M-V energy in a vacuum": 1365.8, "ωB97M-V SMD solvation": -196.4, "the protons' cited hydration": -1112.5, "B3LYP-D4 nuclear motion, with spin and symmetry": -48.7, "total with no outer waters": 8.2, "ωB97M-V change to the model with outer waters": -1.2, "total with 12 outer waters": 6.9}, "species": [{"species": "[B(C₆H₅O₂)(OH)₂]", "spin": "singlet", "coordination_number": 3, "shape": "trigonal planar", "bonds_to_the_centre": [{"donor": "phenolic O of C₆H₅O₂", "B3LYP-D4_lengths_Å": [1.379], "ωB97M-V_bond_orders": [0.92]}, {"donor": "OH", "B3LYP-D4_lengths_Å": [1.365, 1.367], "ωB97M-V_bond_orders": [1.01, 1.01]}], "ωB97M-V_charges_e": {"B": 0.99, "C₆H₅O₂": -0.35, "OH, on average": -0.32}, "the_ligands'_movable_protons_are_on": {"phenolic O": 1}, "most_positive_proton": {"on": "O", "ωB97M-V_charge_e": 0.429, "B3LYP-D4_bond_length_Å": 0.969}, "ωB97M-V_levels_eV": {"highest filled": -8.583, "lowest empty": 0.665}, "ωB97M-V_dipole_D": 1.67, "ωB97M-V_SMD_solvation_energy_kJ_per_mol": -58.7, "CCSD_T1_diagnostic": 0.0116, "B3LYP-D4_zero_point_energy_kJ_per_mol": 348.8, "symmetry_number": 2, "searched": {"relaxations by the learned potential": 176, "constitutions ranked by DFT": 7, "forms that DFT began to relax": 9}, "other_forms": [{"form": "[B(C₆H₄O₂)(OH)]", "spin": "singlet", "shape": "trigonal planar", "donors": {"phenolic O of C₆H₄O₂": 2, "OH": 1}, "free_energy_above_it_with_no_outer_waters_kJ_per_mol": {"ωB97M-V": -3.3, "PBE0-D3(BJ)": -4.2, "r²SCAN-D4": -0.1, "LC-ωPBE-D3(BJ)": -6.7}}], "B3LYP-D4_harmonic_wavenumbers_cm⁻¹": "38 62 93 187 297 310 340 345 412 458 469 481 508 564 577 618 646 742 766 780 840 884 925 970 1008 1010 1010 1055 1107 1150 1169 1254 1294 1310 1363 1377 1404 1486 1540 1654 1656 3179 3189 3197 3206 3772 3801 3808", "B3LYP-D4_atoms_Å": "B 0.000 0.000 0.000; O 1.155 -2.864 0.564; C -0.124 -3.010 1.014; C -0.738 -4.256 1.176; C -2.054 -4.338 1.642; C -2.766 -3.174 1.950; C -2.155 -1.926 1.789; C -0.843 -1.842 1.323; O -0.224 -0.616 1.214; H -0.171 -5.159 0.933; H -2.520 -5.318 1.763; H -3.793 -3.234 2.314; H -2.686 -1.001 2.023; O -0.487 -0.559 -1.146; O 0.697 1.175 -0.029; H 0.990 1.472 0.847; H -0.282 -0.046 -1.942; H 1.547 -3.732 0.378", "forms_compared_with_outer_waters": {"about": "Each is from its own search, and as DFT left it. Their free energies are by ωB97M-V and the learned potential's vibrations, and are unsure by about 10 kJ/mol. ", "forms": [{"form": "[B(C₆H₅O₂)(OH)₂]", "spin": "singlet", "shape": "trigonal planar", "donors": {"phenolic O of C₆H₅O₂": 1, "OH": 2}, "the_ligands'_movable_protons_are_on": {"phenolic O": 1}, "free_energy_kJ_per_mol": 0}, {"form": "[B(C₆H₄O₂)(OH)]", "spin": "singlet", "shape": "trigonal planar", "donors": {"phenolic O of C₆H₄O₂": 2, "OH": 1}, "free_energy_kJ_per_mol": 29}]}, "its_clusters_with_outer_waters": [{"hydrogen_bonds_given_to_the_outer_waters": 3, "hydrogen_bonds_taken_from_them": 3, "ωB97M-V_charge_on_them_e": 0.11, "B3LYP-D4_bonds_to_the_centre_Å": {"phenolic O of C₆H₅O₂": [1.388], "OH": [1.362, 1.364]}, "ωB97M-V_chemical_potential_less_that_with_no_outer_waters_kJ_per_mol": 0.7}], "the_first_cluster's_B3LYP-D4_atoms_Å": "B 0.000 0.000 0.000; O 2.507 -2.537 0.263; C 1.304 -3.109 0.543; C 1.087 -4.490 0.497; C -0.177 -5.008 0.797; C -1.225 -4.152 1.151; C -1.010 -2.771 1.196; C 0.245 -2.249 0.885; O 0.503 -0.899 0.930; H 1.915 -5.148 0.224; H -0.338 -6.088 0.758; H -2.211 -4.556 1.391; H -1.813 -2.083 1.468; O -0.899 -0.420 -0.936; O 0.412 1.296 0.059; H 1.185 1.451 0.655; H -1.135 0.272 -1.617; H 3.239 -3.196 0.095; O 1.207 -1.653 -3.751; H 1.822 -2.317 -4.148; H 0.499 -2.167 -3.290; O 2.879 -0.712 -1.806; H 2.220 -0.972 -2.497; H 2.662 -1.268 -1.028; O 3.842 1.736 -1.160; H 3.450 0.876 -1.461; H 3.421 2.414 -1.711; O 4.748 -3.848 -0.203; H 4.934 -4.756 0.077; H 5.321 -3.255 0.354; O -0.831 -2.821 -2.333; H -0.910 -2.038 -1.742; H -0.535 -3.538 -1.751; O -1.516 1.324 -2.843; H -0.900 1.114 -3.593; H -1.303 2.234 -2.586; O 3.137 -3.389 -4.673; H 2.913 -4.324 -4.549; H 3.793 -3.182 -3.958; O 2.799 1.679 1.331; H 2.984 2.477 1.850; H 3.247 1.812 0.452; O 6.069 -1.943 1.196; H 5.294 -1.456 1.578; H 6.604 -2.210 1.959; O 0.200 0.613 -4.835; H -0.251 0.412 -5.669; H 0.576 -0.251 -4.526; O 3.746 -0.829 2.113; H 3.203 -1.390 1.521; H 3.470 0.090 1.895; O 4.823 -2.532 -2.691; H 4.222 -1.809 -2.396; H 4.866 -3.122 -1.909"}, {"species": "[B(C₆H₄O₂)(OH)₂]⁻", "spin": "singlet", "coordination_number": 4, "shape": "tetrahedral", "bonds_to_the_centre": [{"donor": "phenolic O of C₆H₄O₂", "B3LYP-D4_lengths_Å": [1.516, 1.531], "ωB97M-V_bond_orders": [0.68, 0.66]}, {"donor": "OH", "B3LYP-D4_lengths_Å": [1.447, 1.448], "ωB97M-V_bond_orders": [0.83, 0.83]}], "ωB97M-V_charges_e": {"B": 0.91, "C₆H₄O₂": -1.05, "OH, on average": -0.43}, "most_positive_proton": {"on": "O", "ωB97M-V_charge_e": 0.393, "B3LYP-D4_bond_length_Å": 0.967}, "ωB97M-V_levels_eV": {"highest filled": -7.677, "lowest empty": 0.844}, "ωB97M-V_dipole_D": 6.73, "ωB97M-V_SMD_solvation_energy_kJ_per_mol": -255.1, "CCSD_T1_diagnostic": 0.013, "B3LYP-D4_zero_point_energy_kJ_per_mol": 315.1, "symmetry_number": 2, "searched": {"relaxations by the learned potential": 176, "constitutions ranked by DFT": 9, "forms that DFT began to relax": 9}, "other_forms": [{"form": "[B(C₆H₅O₂)(OH)₃]⁻", "spin": "singlet", "shape": "tetrahedral", "donors": {"phenolic O of C₆H₅O₂": 1, "OH": 3}, "the_ligands'_movable_protons_are_on": {"phenolic O": 1}, "free_energy_above_it_with_no_outer_waters_kJ_per_mol": {"ωB97M-V": 29.9, "PBE0-D3(BJ)": 30.9, "r²SCAN-D4": 27.7, "LC-ωPBE-D3(BJ)": 34.4}}], "B3LYP-D4_harmonic_wavenumbers_cm⁻¹": "52 162 200 266 285 300 343 370 440 506 538 560 582 606 625 737 750 758 792 844 865 884 916 936 970 983 1027 1093 1105 1139 1146 1238 1280 1291 1407 1485 1523 1645 1651 3171 3182 3190 3196 3821 3826", "B3LYP-D4_atoms_Å": "B 0.000 0.000 0.000; O -0.943 1.205 0.058; C -2.176 0.755 0.378; C -3.340 1.492 0.562; C -4.521 0.794 0.888; C -4.520 -0.597 1.021; C -3.337 -1.342 0.833; C -2.176 -0.650 0.514; O -0.940 -1.153 0.291; H -3.333 2.579 0.456; H -5.448 1.353 1.038; H -5.447 -1.120 1.274; H -3.328 -2.430 0.935; O 1.005 0.036 1.040; O 0.629 -0.095 -1.301; H 1.771 0.558 0.765; H -0.025 -0.010 -2.009", "its_clusters_with_outer_waters": [{"hydrogen_bonds_given_to_the_outer_waters": 2, "hydrogen_bonds_taken_from_them": 5, "ωB97M-V_charge_on_them_e": -0.23, "B3LYP-D4_bonds_to_the_centre_Å": {"phenolic O of C₆H₄O₂": [1.518, 1.531], "OH": [1.436, 1.451]}, "ωB97M-V_chemical_potential_less_that_with_no_outer_waters_kJ_per_mol": -7.5}], "the_first_cluster's_B3LYP-D4_atoms_Å": "B 0.000 0.000 0.000; O -0.984 1.161 -0.173; C -2.238 0.677 -0.002; C -3.445 1.341 -0.177; C -4.632 0.619 0.062; C -4.592 -0.719 0.464; C -3.363 -1.386 0.642; C -2.199 -0.669 0.404; O -0.916 -1.097 0.512; H -3.467 2.387 -0.491; H -5.596 1.118 -0.070; H -5.525 -1.260 0.644; H -3.321 -2.431 0.958; O 1.015 0.296 0.971; O 0.589 -0.360 -1.277; H 1.891 0.477 0.567; H -0.085 -0.597 -1.957; O 2.341 -3.572 0.754; H 2.175 -2.954 1.514; H 2.890 -4.291 1.101; O 1.780 1.382 -2.963; H 1.451 0.783 -2.243; H 2.655 1.681 -2.673; O -1.071 -0.945 -3.400; H -1.690 -0.187 -3.533; H -0.333 -0.793 -4.038; O -2.595 1.335 -3.692; H -2.653 1.606 -4.621; H -1.905 1.924 -3.292; O 1.671 -1.743 2.630; H 1.409 -0.978 2.049; H 2.397 -1.407 3.176; O -0.311 -3.705 -0.150; H 0.626 -3.785 0.135; H -0.556 -2.785 0.102; O 2.056 -2.996 -3.733; H 1.157 -3.300 -3.460; H 2.444 -2.644 -2.898; O 1.244 -0.602 -4.900; H 1.613 -1.442 -4.532; H 1.575 0.104 -4.303; O 2.852 -1.819 -1.329; H 1.978 -1.347 -1.313; H 2.775 -2.496 -0.619; O -0.528 -3.642 -2.893; H -0.885 -2.744 -3.061; H -0.444 -3.691 -1.908; O -0.651 2.755 -2.385; H -0.767 2.243 -1.549; H 0.222 2.450 -2.710; O 3.610 0.559 -0.117; H 4.265 0.444 0.586; H 3.527 -0.327 -0.542"}], "run_times": ["a search by a learned potential (OrbMol-v2, with a cheap continuum), with single points and forces by B3LYP-D4 in C-PCM water in PySCF, 2 runs (20 to 21 atoms): 382 to 636 s each on 8 vCPUs (AMD EPYC, Intel Xeon).", "relaxation of the likeliest forms by B3LYP-D4 in C-PCM water, in PySCF, 2 runs (20 to 21 atoms): 351 to 358 s each on 8 vCPUs (AMD EPYC).", "a search by a learned potential (OrbMol-v2, with a cheap continuum), with single points by B3LYP-D4 in C-PCM water in PySCF (3 atoms): 18 s on 8 vCPUs (AMD EPYC).", "relaxation of the likeliest forms by B3LYP-D4 in C-PCM water, in PySCF (3 atoms): 17 s on 4 vCPUs (AMD EPYC).", "vibrations by B3LYP-D4 in C-PCM water, in PySCF (3 atoms): 5 s on 4 vCPUs (AMD EPYC).", "def2-TZVPD single points in PySCF, in four functionals in SMD water, and in ωB97M-V also in C-PCM and a vacuum, 9 runs (3 to 20 atoms): 11 to 676 s each on 4 vCPUs (AMD EPYC, Intel Xeon).", "vibrations by B3LYP-D4 in C-PCM water, in PySCF, 4 runs (15 to 20 atoms): 140 to 299 s each on 16 vCPUs (AMD EPYC, Intel Xeon).", "a search for forms with more bound waters by a learned potential (OrbMol-v2, with a cheap continuum), with single points by B3LYP-D4 in C-PCM water in PySCF (21 atoms): 57 s on 8 vCPUs (AMD EPYC).", "a search of outer waters by a learned potential (OrbMol-v2, with a cheap continuum), 3 runs (51 to 54 atoms): 921 to 1,490 s each on 32 vCPUs (AMD EPYC).", "relaxation with outer waters by B3LYP-D4 in C-PCM water, in PySCF, 3 runs (51 to 54 atoms): 575 to 757 s each on 16 vCPUs (AMD EPYC).", "def2-TZVPD single points in PySCF, in three functionals in SMD water, 2 runs (53 to 54 atoms): 620 to 733 s each on 32 vCPUs (AMD EPYC).", "def2-TZVPD single points in PySCF, in three functionals in SMD water (51 atoms): 1,415 s on 16 vCPUs (AMD EPYC).", "vibrations with outer waters by B3LYP-D4 in C-PCM water, in PySCF, 4 runs (53 to 54 atoms): 1,379 to 1,850 s each on 32 vCPUs (AMD EPYC)."]}